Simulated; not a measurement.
{"formula": "Ag2Ti4O9", "space_group": "C2/m", "property": "point defect", "of": {"defect": "interstitial O"}, "method": {"name": "r²SCAN supercell at one k-point, searched from several starting structures in PBEsol, corrected for its size, and set against HSE06's band edges", "program": "VASP 6.6.1, with our DFT code for the band edges and the permittivity, and pydefect 0.10.1 for the correction", "known_error": "This sort of defect wasn't checked systematically, but donors' levels deeper than 0.1 eV were 0.4 eV from measured ones on average, and anion vacancies' 0.6 eV; formation energies were 0.5 eV off for Schottky and Frenkel pairs, nearly all in halides, and a like calculation of neutral oxygen vacancies was 0.8 eV off."}, "notes": ["Charges from +2 to −2 were calculated, in a supercell of 90 atoms whose images lie 10.4 Å apart. There, at one mean-value k-point, away from Γ, VASP relaxed 16 defect structures with PBEsol, and then, with r²SCAN, the best at each charge that the defect held. A relaxation stops, often at its first step in the second functional, once it is predicted to gain under 4 meV more in the first or 8 meV in the second, and that gain is counted. One that runs out of steps may have up to 50 meV left. The size correction (after Kumagai and Oba) uses a static permittivity of 14 to 24 by axis.", "By these energies the crystal can't form from O₂ at 1000 K and 1 bar (−1.10 eV for O), so, of the growths that its competing phases allow, the one that needs the least of that gas is taken, whether or not it is the best. These energies put the crystal 20 meV per atom above its competing phases of other formulas, which is within the functional's error, so it is taken as level with them, which narrows the chemical potentials' range or fixes them. From its element at 0 K, whatever else that would form, it costs 0.30 eV less.", "Each charge's spin was chosen in PBEsol, at a k-point that splits degenerate levels, so a higher one may be the true one. Only its likeliest places were calculated, so a lower one may have been missed. Only the nearest neighbours are listed, so longer bonds may be left out. In such a compound of Ti, HSE06's gap may be too wide as well as too narrow, and the levels' depths err with it. The edges' error also passes into the formation energies of charged states, and of those with a shallow or localised carrier.", "The remaining notes are on the crystal's structure and ground state.", "r²SCAN puts Cu's and Ag's filled d levels too high, so such a compound's gap is typically 0.8 to 1.5 eV too narrow, and can close."], "caution": "Some of these results are doubtful; see the notes after them.", "values": {"host_band_gap_eV": 3.17, "stable_charges": [1, 0, -2], "further_charges_may_be_stable": true, "transition_levels": [{"charges": "+1/0", "above_valence_band_eV": 0.79, "below_conduction_band_eV": 2.38}, {"charges": "0/-2", "above_valence_band_eV": 1.2, "below_conduction_band_eV": 1.97}], "formation_energy_with_fermi_level_at_valence_band_top_eV": {"+1": 0.23, "0": 1.03, "-2": 3.42}, "formation_energy_with_fermi_level_in_mid_gap_eV": 0.25, "growth_for_these_energies": {"chemical_potentials_from_elements_at_0_K_eV": {"O": -0.3}, "in_equilibrium_with": ["the phases into which the crystal would decompose, in its place", "solid TiO₂ from the Materials Project", "solid Ag₃O from the Materials Project"]}, "unpaired_electrons": {"+1": 1, "0": 0, "-2": 0}}, "structure": {"cell": {"a": 17.57, "b": 3.721, "c": 12.132, "beta": 110.14}, "sites": [["Ag", "4i", 0.0187, 0, 0.3801], ["Ag", "4i", 0.0597, 0, 0.1585], ["Ti", "4i", 0.2564, 0, 0.8363], ["Ti", "4i", 0.3017, 0, 0.6086], ["Ti", "4i", 0.3454, 0, 0.3821], ["Ti", "4i", 0.3853, 0, 0.1445], ["O", "4i", 0.1439, 0, 0.8436], ["O", "4i", 0.1873, 0, 0.6332], ["O", "4i", 0.229, 0, 0.4209], ["O", "4i", 0.2709, 0, 0.2057], ["O", "4i", 0.3188, 0, 0.9817], ["O", "4i", 0.3437, 0, 0.7665], ["O", "4i", 0.3881, 0, 0.5509], ["O", "4i", 0.4306, 0, 0.3354], ["O", "4i", 0.4813, 0, 0.1366]], "relaxed_in": "r²SCAN", "starting_structure": "a calculated one from the Materials Cloud three-dimensional crystals database, as copied in the data set Massive Atomic Diversity"}, "ground_state": {"method": "r²SCAN", "program": "our DFT code", "energy_above_hull_meV_per_atom": 20, "magnetic_order": "none"}, "notes_on_the_results": {"notes": ["Aligned by the mean electrostatic potential, HSE06's valence-band top lies 0.68 eV below r²SCAN's, and its conduction-band bottom 0.56 eV above r²SCAN's, whose gap is 1.93 eV with the supercell's settings. Unless it is said below, a deep level stays put while those edges move, so its depth changes by that edge's shift.", "The level (0/−2) takes more than one electron at once (negative U), and there the charge −1 lies 0.25 eV higher with its hole self-trapped (and its self-interaction taken out). It isn't clear whether one of its orbitals shifts with a band edge from r²SCAN to HSE06, which leaves its level (+2/+1) unsettled.", "At a charge of −2, it has 2 Ti at 1.87 to 2.08 Å, 1 Ag at 2.28 Å and 1 O at 2.28 Å. At a charge of 0, it has 1 O at 1.47 Å, and one O atom has moved 0.9 Å away from it. At a charge of +1, with one unpaired electron and 75% of the atoms' spin on two O and two Ag, it has 1 O at 1.42 Å, and one O atom has moved 0.9 Å away from it. At a charge of +2, it has 1 O at 1.43 Å, and one O atom has moved 0.9 Å away from it.", "The following capture's numbers are only for information, and aren't settled, since one of its two states is never stable. At a charge of −1 the defect can capture an electron from the conduction-band bottom, which frees 2.22 eV. The atoms then move, by 3.3 amu^½ Å in mass-weighted distance, and give 0.64 eV to phonons, so the emission peaks at 1.59 eV. Of that relaxation, 0.23 eV is the correction for the cell's size, mostly for the ions' polarisation beyond it. The motion and its forces are only those within the cell. By the forces that set off that motion, the phonons' mean energy is 67 meV, and so the Huang–Rhys factor is 9.5. That makes the band 0.49 eV wide at half its height in the cold, and 0.52 eV at 300 K. The two states' parabolas cross 0.99 eV up, which is the classical barrier to capture without light. Any error in HSE06's gap passes into these energies. This capture is at the level (−1/−2), 0.95 eV above the valence-band top and 2.22 eV below the conduction-band bottom. That isn't among the levels above, since the state at a charge of −1 misses being stable by 0.25 eV where it comes nearest. In that state the hole traps itself. 55% of its orbital is on one Ag, with 7% on one O nearby. The Ag's 4 bonds to O, of 2.25 to 2.43 Å, shorten by between 0.11 and 0.17 Å.", "At a charge of +2, but for the move of the valence-band top to HSE06's, holes are bound hardly more deeply than in the perfect crystal, if at all, and may lie on the host. So that charge isn't counted. Whether a charge more positive than +1 is stable isn't known, since that turns on an energy that this method can't give.", "These numbers aren't settled, and are only for information. With the Fermi level at the valence-band top, the formation energy came out at −0.06 eV at a charge of +2. Counted from the valence-band top, the runs put the level (+2/+1) at 0.29 eV.", "With the Fermi level at the valence-band top, the formation energy is 2.47 eV at a charge of −1. By these runs that charge is never stable.", "With the Fermi level less than 1.46 eV below the conduction-band bottom its energy is below zero, so it would form until it had pushed the Fermi level back."]}, "run_times": {"this_property": ["Our DFT code, r²SCAN single point (30 atoms, 36 k-points): 19 s on 4 vCPUs (Intel Xeon).", "Our DFT code, HSE06 single point with band energies (30 atoms, 36 k-points, bands at 2 k-points): 6.9 min on 16 vCPUs (Intel Xeon).", "Our DFT code, r²SCAN single point with band energies (30 atoms, 60 k-points, bands at 4 k-points): 11 s on 16 vCPUs (Intel Xeon).", "Our DFT code, r²SCAN DFPT Γ-point phonons, permittivity and Born charges with their ground state (30 atoms, 60 k-points, 80-point k-mesh for the field's response in a reduced basis): 2.3 h on 16 vCPUs (AMD EPYC).", "pydefect, finite-size charge corrections, 24 runs: 2 to 6 s each on 4 vCPUs, summing to 63 s.", "Its runs, timed or not, include those on the perfect crystal, and any on an element, but not those behind its hull of competing phases."]}}